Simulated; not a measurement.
{"formula": "ZnMnAlS4", "space_group": "Imma", "property": "relaxed structure and formation energy", "method": {"name": "r²SCAN", "program": "dft", "known_error": "On magnetic metals in our tests, it missed measured formation enthalpies by 0.08 eV per atom and volumes by 2% on average. Its competing phases and elements may have used one too. Put on one zero, their energies agreed within 0.13 meV per atom in nine of ten, but about one magnetic run in fifty ended in another state."}, "notes": ["A learned potential took the relaxation's first steps, and DFT finished it. No distortion of lower symmetry was looked for, except any that an order of spins or orbitals brings, so the crystal may be unstable against one.", "The hull is built from a list of measured and predicted phases of these elements, in the same method. Most of those were relaxed by a learned potential and then loosely by DFT, which in a few left the potential's cell as it was.", "In our tests the cohesive energies of 22 transition metals missed by 0.4 eV per atom on average, and a compound carries its elements' errors in proportion.", "The states at the Fermi level are averaged over about 0.1 eV.", "A label such as S1 counts that element's sites, in the structure's order.", "Our list of phases has no other structure of this formula, so none was compared.", "Without a U, r²SCAN can turn an insulating sulfide or selenide with moments into a metal, as r²SCAN did GaV₄S₈ in our tests, though most such metals had no gap in HSE06 either.", "r²SCAN can give a metal moments that are too large, or that the real one lacks, and can choose the wrong order."], "structure": {"cell": {"a": 7.153, "b": 7.178, "c": 9.914}, "sites": [["Zn", "4e", 0, 0.25, 0.626], ["Mn", "4c", 0.25, 0.25, 0.25], ["Al", "4a", 0, 0, 0], ["S", "8h", 0, 0.0151, 0.2407], ["S", "8i", 0.2291, 0.25, 0.0068]], "relaxed_in": "r²SCAN", "before_relaxation": {"source": "a calculated one from the Alexandria database", "space_group": "Imma", "cell": {"a": 7.16, "b": 7.194, "c": 9.99}, "sites": [["Zn", "4e", 0, 0.25, 0.6265], ["Mn", "4c", 0.25, 0.25, 0.25], ["Al", "4a", 0, 0, 0], ["S", "8h", 0, 0.0179, 0.2405], ["S", "8i", 0.2291, 0.25, 0.0085]]}}, "values": {"formation_energy_eV_per_atom": -1.046, "energy_above_hull_meV_per_atom": 23, "cohesive_energy_eV_per_atom": 3.92, "band_gap_eV": 0.0, "states_at_fermi_level_per_eV_per_atom": 0.23, "unenhanced_sommerfeld_coefficient_mJ_per_K2_per_mol_of_atoms": 0.55, "density_g_per_cm3": 3.6, "volume_Å3_per_atom": 18.18, "magnetic_order": "ferromagnetic", "kind_of_order_is_decided_in_this_method": true, "net_moment_μB_per_formula_unit": 4.0, "dimensions_of_bonding": 3, "is_polar": false, "nearest_neighbours_Å": {"Zn–S": 2.32, "Al–S": 2.39, "Mn–S": 2.42}, "neighbours": {"Zn": "4 S (2 at 2.32 and 2 at 2.34 Å) [ZnS₄ tetrahedron]", "Mn": "6 S (2 at 2.42 and 4 at 2.46 Å) [MnS₆ octahedron, angles 85 to 95°]", "Al": "6 S (2 at 2.39 and 4 at 2.43 Å) [AlS₆ octahedron, angles 85 to 95°]", "S1": "1 Zn at 2.32 Å, 1 Al at 2.39 Å and 2 Mn at 2.46 Å", "S2": "1 Zn at 2.34 Å, 1 Mn at 2.42 Å and 2 Al at 2.43 Å"}, "shortest_distances_of_other_pairs_Å": {"Mn–Al": 3.54, "Mn–Mn": 3.58, "Al–Al": 3.59}, "lowest_mixture_of_other_formulas": [{"formula": "ZnAl2S4", "space_group": "Fd-3m", "share_of_atoms": 0.5, "formation_energy_eV_per_atom": -1.204, "structure_is_from": "the Materials Project"}, {"formula": "MnS2", "space_group": "P-3m1", "share_of_atoms": 0.214, "formation_energy_eV_per_atom": -0.782, "structure_is_by_analogy": true}, {"formula": "MnS", "space_group": "F-43m", "share_of_atoms": 0.143, "formation_energy_eV_per_atom": -1.12, "structure_is_from": "the Materials Project"}, {"formula": "ZnS", "space_group": "F-43m", "share_of_atoms": 0.143, "formation_energy_eV_per_atom": -0.982, "structure_is_from": "the Materials Project"}], "energy_above_that_mixture_meV_per_atom": 23}, "notes_on_the_results": {"notes": ["Through its 4 S, Zn shares corners with 6 Mn and 6 Al. Through its 6 S, Mn shares edges with 2 Mn and 4 Al, and corners with 6 Zn. Through its 6 S, Al shares edges with 4 Mn and 2 Al, and corners with 6 Zn.", "The formation energy is relative to hcp Zn, antiferromagnetic δ-Mn (lower in r²SCAN than its usual form), fcc Al and orthorhombic S₈.", "The MnS in the mixture lies 45 meV per atom below its usual form, which is in space group Fm-3m (COD 9008675).", "Its electrons could fill whole bands, but these overlap the next by at least 0.75 eV."]}, "run_times": {"relaxation_and_ground_state": ["The learned potential PET-OMat, first guess at the structure, which DFT may not use (14 atoms): 14 s on 4 vCPUs (AMD EPYC).", "r²SCAN single point (14 atoms, 48 k-points, spin-polarised): 15 s on 4 vCPUs (AMD EPYC).", "r²SCAN single point, 18 runs (spin-polarised): from 7 s (14 atoms, 192 k-points, light settings) to 1.7 min (56 atoms, 96 k-points) on 16 vCPUs (AMD EPYC), summing to 7.4 min.", "r²SCAN relaxation, 3 runs (spin-polarised): from 11 s (14 atoms, 144 k-points, 6 steps) to 61 s (56 atoms, 42 k-points, 5 steps) on 16 vCPUs (AMD EPYC), summing to 1.7 min.", "r²SCAN single point with band energies, 3 runs (14 atoms, 384 k-points, spin-polarised): from 18 s (bands at 14 k-points) to 31 s (bands at 176 k-points) on 16 vCPUs (AMD EPYC), summing to 70 s.", "Together these used 2.8 vCPU-hours."]}}